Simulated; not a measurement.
{"material": "amorphous SiO₂/largely crystalline HfO₂ with an oxide layer of 75% Dy and 25% Ca", "family": "dipole layers between amorphous silica and largely crystalline hafnia", "design": {"dopant": "Ca", "codopant": "Dy", "share": 75}, "added_cations_1e14_per_cm2": {"Ca": 1.81, "Dy": 5.44}, "method": "Learned potentials made this structure. NEP89 quenched the two films, and PET-MAD relaxed them, and then, with every mass set to 25 u, melted the middle of the stack at 5000 K, held it at 3200 K for 4.5 ps, cooled it to 1400 K in 9 ps and then to 100 K, and relaxed it. r²SCAN in our DFT code at 500 eV (PAW, Γ point, dipole correction) then relaxed it for up to 12 steps, towards 0.12 eV/Å. Atoms tagged 0 stayed where the potentials put them, and those tagged 2 moved as one body. The undoped stacks' and crystalline oxides' values were calculated beforehand in our DFT code, with the same PAW files. A threshold shift is the vacuum step of a blank, which is the same stack with a layer of HfO₂, less this stack's. The learned potential is poor for open 4f shells, so it melted Y in place of Dy, and only the DFT relaxation tells the two apart. There Dy is trivalent, with its 4f electrons held in the core, so their levels are left out of the gap.", "check_against_measurements": "This method missed its check: for six elements, differences between mean shifts were 0.32 V off, where 0.25 was allowed and predicting no change gives 0.44. That supports a large change's direction, and not its size. The other quantities are unchecked. No measured shift was compared for Ca. Measured with Dy alone, in other stacks: about −0.25 V from a 1 nm cap, of which an unknown share reached the interface (Van Elshocht et al., Journal of Vacuum Science and Technology B 27, 209, 2009).", "limits": "There is no silicon channel, gate metal or fixed charge, and the layer was put at the interface by hand. The potentials have no explicit long-range electrostatics. PET-MAD's energies favour large dipoles more than r²SCAN's do, so it probably exaggerates differences between layers. The slab's free faces can set its gap. The melt's height is fixed by an assumed volume for each oxide, which the added thickness mostly repeats.", "note": "This is one small glass. Its step scatters from glass to glass by 0.6 to 1.2 V, depending on the layer, so only the mean of many is a prediction. A state's shares are as our DFT code divides it among the atoms, and another division would give other shares.", "caution": "Some of these results are doubtful; see the notes after them.", "zero_of_the_shifts": "The blank only adds HfO₂ to HfO₂, which should shift nothing, yet its vacuum step lies 0.26 ± 0.05 V from that of the stack with no layer, for an unknown cause. So the zero of these shifts is unsure by about that much, and those from the blank were mostly more negative than the measured ones.", "threshold_shift_of_all_cells_V": {"mean": -0.595, "standard_error": 0.078, "cells": 128, "mean_from_the_stack_with_no_layer": -0.33}, "r2SCAN": {"vacuum_step_hafnia_less_silica_eV": -1.835, "slab_gap_eV": 3.395, "highest_filled_state_shares": {"O": 0.95, "Si": 0.04, "Hf": 0.0, "Dy": 0.01, "Ca": 0.01}, "lowest_empty_state_shares": {"O": 0.46, "Si": 0.0, "Hf": 0.54, "Dy": 0.0, "Ca": 0.0}, "threshold_shift_V": 1.381, "largest_force_left_eV_per_angstrom": 0.065, "dopants": {"Ca": {"effective_coordination_number": 5.11, "oxygen_bond_angstrom": 2.312, "share_of_its_oxygens_on_Si": 0.45, "share_of_its_oxygens_on_Hf": 0.55}, "Dy": {"effective_coordination_number": 5.48, "oxygen_bond_angstrom": 2.264, "share_of_its_oxygens_on_Si": 0.44, "share_of_its_oxygens_on_Hf": 0.63}}, "Si_O_Si_bridges": 42, "oxygens_on_one_Si": 12, "O_O_bonds": 0}, "structure_from_the_learned_potentials": {"cell_angstrom": [10.5, 10.5, 29.0], "elements": "O O Si Si Si O O O Si O O Si O O Si O Si O Si Si O O O O O Si O Si O O O O Si O Si Si O O Si O O O O Si O O O O O O Si O O Si O O O O O O Si O Si O Si Si O O O Si Si O O O O O O O Hf O O Hf O Hf O Hf Hf O Hf O Hf Hf O O Hf O O O Hf O O O O O O Hf O O Hf O O Hf O O Hf O Hf O Hf O Hf Hf Hf O Hf O Hf O O O Hf O O O O O O O O O Hf O O Hf Dy O O Dy Dy O O Dy O Dy O O O Ca O Ca O O Dy", "tags": "1110001110011001101110100001111000000010001001111010111100111110101110002211112111212211122112112221222112211121111121111221221112121211221111121111111111111111111", "positions_angstrom": [[7.667, 8.826, 10.148], [1.265, 1.245, 10.403], [3.525, 4.456, 11.069], [5.177, 0.056, 6.856], [10.236, 8.836, 7.242], [8.065, 0.122, 8.555], [5.36, 6.06, 14.855], [2.972, 9.799, 10.42], [8.752, 3.956, 10.969], [1.141, 4.42, 7.635], [4.697, 5.555, 5.675], [10.041, 6.412, 14.745], [9.5, 2.624, 10.437], [2.021, 5.082, 5.271], [1.091, 3.98, 6.069], [2.641, 3.316, 11.737], [6.798, 8.157, 11.344], [6.965, 6.523, 6.819], [8.878, 9.768, 9.656], [6.08, 3.924, 9.371], [2.968, 4.874, 9.606], [5.476, 10.496, 8.419], [8.656, 6.699, 9.239], [4.266, 1.364, 6.457], [8.49, 2.088, 6.826], [3.159, 6.142, 5.801], [2.283, 10.496, 5.485], [5.481, 1.18, 9.535], [9.34, 7.495, 15.717], [0.073, 1.775, 12.71], [9.861, 5.136, 10.906], [9.384, 10.019, 6.446], [2.674, 8.983, 5.999], [4.204, 9.258, 6.576], [2.622, 1.268, 6.469], [8.585, 3.684, 6.482], [8.774, 4.814, 7.663], [2.877, 6.382, 7.388], [2.556, 0.733, 9.629], [6.706, 0.15, 6.25], [2.934, 7.616, 5.117], [1.292, 8.655, 6.831], [3.767, 5.59, 12.207], [8.154, 0.487, 6.977], [1.854, 2.555, 5.891], [10.09, 7.783, 11.114], [5.079, 4.042, 10.646], [4.165, 0.446, 12.54], [6.493, 0.349, 13.635], [9.471, 7.399, 7.049], [5.659, 1.238, 12.546], [7.084, 4.106, 5.892], [10.051, 9.186, 13.561], [10.352, 1.442, 11.15], [6.203, 2.414, 8.815], [6.586, 6.616, 11.431], [10.009, 3.853, 5.636], [5.543, 4.683, 8.039], [5.381, 8.98, 11.335], [0.926, 6.421, 9.215], [10.05, 6.507, 10.071], [5.239, 2.663, 13.173], [3.895, 9.471, 11.745], [2.164, 1.002, 8.029], [9.453, 8.09, 12.571], [2.068, 5.464, 8.452], [9.45, 0.097, 10.921], [6.203, 1.096, 11.014], [7.502, 4.305, 10.005], [8.352, 6.4, 7.681], [6.032, 5.204, 6.565], [10.206, 9.215, 8.822], [9.351, 3.294, 22.238], [1.845, 10.155, 21.619], [9.684, 1.728, 20.257], [9.791, 4.828, 15.158], [9.531, 6.86, 18.437], [8.825, 9.831, 17.175], [3.288, 8.555, 22.068], [8.793, 3.654, 17.64], [6.782, 6.464, 18.157], [5.588, 7.098, 16.474], [9.929, 8.639, 23.883], [5.828, 3.669, 20.87], [1.876, 1.56, 23.544], [3.056, 1.519, 21.881], [6.833, 9.819, 17.712], [4.931, 5.679, 20.909], [3.043, 8.506, 17.76], [4.105, 3.337, 22.034], [8.662, 1.376, 22.034], [0.567, 0.26, 19.99], [4.246, 6.598, 17.998], [6.786, 4.711, 22.779], [5.897, 10.459, 21.064], [6.628, 8.754, 15.833], [9.742, 6.989, 21.997], [7.188, 7.702, 23.809], [5.913, 6.575, 22.858], [7.191, 1.174, 18.451], [9.856, 10.13, 21.743], [1.48, 3.511, 21.745], [1.956, 8.607, 23.698], [6.79, 1.932, 21.387], [3.102, 0.071, 18.054], [0.602, 6.881, 23.458], [1.699, 6.77, 21.759], [1.97, 1.742, 20.125], [5.48, 7.393, 19.692], [2.302, 4.94, 20.06], [1.868, 4.986, 23.767], [4.636, 1.571, 18.176], [5.158, 8.741, 18.086], [6.842, 9.219, 19.734], [10.332, 8.375, 17.267], [4.554, 1.12, 20.141], [8.695, 5.198, 21.999], [8.609, 1.426, 15.54], [0.812, 3.454, 19.754], [3.014, 0.813, 15.016], [8.373, 5.281, 18.665], [2.999, 5.131, 22.059], [0.488, 3.343, 23.439], [3.357, 8.154, 20.006], [8.358, 8.498, 22.404], [9.871, 1.378, 23.726], [1.89, 1.008, 16.637], [9.978, 4.946, 20.192], [3.853, 8.141, 15.865], [7.355, 10.292, 22.402], [1.192, 4.445, 15.968], [9.892, 5.169, 23.779], [0.4, 8.978, 19.23], [5.372, 8.346, 21.621], [7.391, 6.937, 21.328], [0.866, 2.564, 15.424], [3.917, 6.722, 23.119], [4.283, 10.479, 22.306], [9.506, 6.599, 13.258], [5.492, 0.515, 16.682], [8.869, 1.688, 17.499], [5.24, 3.4, 18.98], [1.56, 7.148, 17.712], [0.663, 10.228, 23.332], [3.277, 6.578, 14.055], [0.302, 1.271, 18.053], [1.363, 9.497, 16.581], [9.408, 2.856, 14.096], [3.003, 2.592, 13.665], [7.835, 8.546, 12.639], [7.553, 4.503, 20.296], [0.851, 6.743, 19.746], [8.21, 3.759, 12.496], [4.65, 9.965, 14.781], [1.147, 4.251, 17.934], [3.926, 1.577, 9.819], [3.164, 2.529, 17.292], [3.516, 4.6, 18.231], [2.892, 4.425, 14.99], [6.107, 4.946, 12.715], [1.16, 6.401, 14.95], [3.423, 8.59, 13.015], [8.269, 9.808, 14.626]]}, "structure_after_r2SCAN": {"cell_angstrom": [10.5, 10.5, 29.0], "elements": "O O Si Si Si O O O Si O O Si O O Si O Si O Si Si O O O O O Si O Si O O O O Si O Si Si O O Si O O O O Si O O O O O O Si O O Si O O O O O O Si O Si O Si Si O O O Si Si O O O O O O O Hf O O Hf O Hf O Hf Hf O Hf O Hf Hf O O Hf O O O Hf O O O O O O Hf O O Hf O O Hf O O Hf O Hf O Hf O Hf Hf Hf O Hf O Hf O O O Hf O O O O O O O O O Hf O O Hf Dy O O Dy Dy O O Dy O Dy O O O Ca O Ca O O Dy", "tags": "1110001110011001101110100001111000000010001001111010111100111110101110002211112111212211122112112221222112211121111121111221221112121211221111121111111111111111111", "positions_angstrom": [[7.649, 8.763, 10.062], [1.231, 1.138, 10.379], [3.494, 4.348, 11.008], [5.177, 0.056, 6.856], [10.236, 8.836, 7.242], [8.065, 0.122, 8.555], [5.184, 5.876, 14.71], [2.917, 9.691, 10.299], [8.739, 3.88, 10.925], [1.141, 4.42, 7.635], [4.697, 5.555, 5.675], [9.804, 6.216, 14.605], [9.489, 2.551, 10.387], [2.021, 5.082, 5.271], [1.091, 3.98, 6.069], [2.582, 3.219, 11.651], [6.732, 8.084, 11.214], [6.965, 6.523, 6.819], [8.859, 9.738, 9.634], [6.07, 3.892, 9.347], [2.985, 4.813, 9.552], [5.476, 10.496, 8.419], [8.667, 6.664, 9.243], [4.266, 1.364, 6.457], [8.49, 2.088, 6.826], [3.159, 6.142, 5.801], [2.283, 10.496, 5.485], [5.458, 1.164, 9.535], [9.11, 7.256, 15.629], [0.081, 1.724, 12.668], [9.861, 5.052, 10.878], [9.384, 10.019, 6.446], [2.674, 8.983, 5.999], [4.204, 9.258, 6.576], [2.622, 1.268, 6.469], [8.585, 3.684, 6.482], [8.774, 4.814, 7.663], [2.877, 6.382, 7.388], [2.531, 0.67, 9.6], [6.706, 0.15, 6.25], [2.934, 7.616, 5.117], [1.292, 8.655, 6.831], [3.716, 5.484, 12.136], [8.154, 0.487, 6.977], [1.854, 2.555, 5.891], [10.082, 7.701, 11.132], [5.063, 3.947, 10.622], [4.075, 0.306, 12.44], [6.356, 0.22, 13.594], [9.471, 7.399, 7.049], [5.543, 1.137, 12.515], [7.084, 4.106, 5.892], [9.909, 9.013, 13.588], [10.329, 1.371, 11.115], [6.17, 2.386, 8.79], [6.513, 6.545, 11.312], [10.009, 3.853, 5.636], [5.543, 4.683, 8.039], [5.32, 8.907, 11.179], [0.946, 6.402, 9.247], [10.05, 6.441, 10.07], [5.082, 2.538, 13.165], [3.83, 9.345, 11.616], [2.164, 1.002, 8.029], [9.318, 7.982, 12.526], [2.068, 5.464, 8.452], [9.398, 0.037, 10.936], [6.17, 1.06, 11.014], [7.499, 4.257, 9.963], [8.352, 6.4, 7.681], [6.032, 5.204, 6.565], [10.206, 9.215, 8.822], [9.147, 3.05, 22.067], [1.641, 9.91, 21.448], [9.451, 1.472, 20.068], [9.572, 4.637, 15.037], [9.338, 6.633, 18.306], [8.628, 9.615, 17.094], [3.083, 8.311, 21.897], [8.57, 3.412, 17.506], [6.581, 6.227, 18.015], [5.399, 6.884, 16.332], [9.725, 8.394, 23.712], [5.628, 3.416, 20.705], [1.672, 1.316, 23.373], [2.852, 1.274, 21.71], [6.62, 9.588, 17.574], [4.739, 5.442, 20.757], [2.843, 8.286, 17.599], [3.901, 3.092, 21.863], [8.458, 1.131, 21.862], [0.371, 0.014, 19.822], [4.045, 6.37, 17.842], [6.582, 4.467, 22.608], [5.691, 10.224, 20.912], [6.445, 8.533, 15.708], [9.538, 6.744, 21.826], [6.984, 7.457, 23.638], [5.709, 6.331, 22.686], [6.935, 0.948, 18.308], [9.652, 9.886, 21.572], [1.276, 3.266, 21.574], [1.752, 8.362, 23.527], [6.585, 1.691, 21.234], [2.904, -0.152, 17.896], [0.398, 6.637, 23.287], [1.495, 6.526, 21.588], [1.765, 1.5, 19.966], [5.276, 7.144, 19.534], [2.126, 4.678, 19.881], [1.664, 4.741, 23.596], [4.446, 1.34, 18.022], [4.95, 8.508, 17.94], [6.64, 8.984, 19.584], [10.142, 8.152, 17.128], [4.355, 0.904, 19.99], [8.491, 4.954, 21.828], [8.468, 1.205, 15.471], [0.616, 3.21, 19.578], [2.827, 0.603, 14.857], [8.179, 5.052, 18.51], [2.795, 4.887, 21.888], [0.283, 3.099, 23.268], [3.138, 7.903, 19.847], [8.154, 8.254, 22.233], [9.667, 1.134, 23.555], [1.698, 0.793, 16.464], [9.781, 4.694, 20.028], [3.668, 7.935, 15.711], [7.151, 10.047, 22.231], [0.992, 4.304, 15.83], [9.688, 4.925, 23.608], [0.255, 8.727, 19.078], [5.168, 8.102, 21.45], [7.187, 6.7, 21.153], [0.716, 2.415, 15.308], [3.713, 6.477, 22.948], [4.079, 10.235, 22.135], [9.204, 6.463, 13.155], [5.28, 0.272, 16.53], [8.668, 1.447, 17.428], [5.034, 3.18, 18.819], [1.362, 6.913, 17.507], [0.459, 9.984, 23.161], [3.091, 6.43, 13.934], [0.128, 1.079, 17.917], [1.153, 9.293, 16.44], [9.253, 2.643, 14.032], [2.838, 2.461, 13.588], [7.72, 8.495, 12.531], [7.347, 4.264, 20.124], [0.685, 6.469, 19.553], [8.156, 3.649, 12.432], [4.47, 9.766, 14.624], [0.94, 4.056, 17.782], [3.897, 1.508, 9.839], [2.99, 2.293, 17.12], [3.326, 4.366, 18.028], [2.719, 4.296, 14.909], [6.046, 4.883, 12.632], [0.929, 6.22, 14.739], [3.372, 8.434, 12.873], [8.075, 9.633, 14.57]]}, "notes_on_the_results": {"known_limit": "Where our DFT code holds a lanthanide's 4f shell in the core, it uses pslibrary's PAW files with an added f projector. That projector was set by agreement with VASP, so a repeat in VASP isn't wholly independent. "}, "run_times": ["melt and quench of 2 cells with the learned potential PET-MAD, 64 runs (163 atoms): 2,611 to 8,496 s each on 4 vCPUs (AMD EPYC, Intel Xeon).", "r²SCAN relaxation in our DFT code, 128 runs (163 atoms): 133 to 1,072 s each on 16 vCPUs (AMD EPYC, Intel Xeon).", "HSE06 single point in our DFT code, 4 runs (163 atoms): 507 to 1,267 s each on 16 vCPUs (AMD EPYC, Intel Xeon)."]}